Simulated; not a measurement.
{"formula": "Sc4Rh2PdAu", "space_group": "R-3m", "property": "Bader charges", "method": {"name": "r²SCAN, with Bader's analysis of the density", "program": "our DFT code", "known_error": "In our tests on over 100 crystals, our DFT code's and VASP's mean charges of an element differed by 0.01 e in the median, and by about 0.3 e at most, in perchlorates, where our DFT code's match a calculation with all the electrons."}, "notes": ["A Bader charge is not an oxidation state: in a salt it's usually smaller, and in an alloy it also counts how the atoms share the space.", "Our own script averages the atoms' charges, and gives any maximum of the density on a bond between two like atoms of a non-metal or metalloid to those atoms.", "Electrons between the atoms, as in an electride, count as an atom's unless the density has a maximum there.", "The values leave out spin–orbit coupling."], "values": {"mean_charges_e": {"Sc": 1.6, "Rh": -1.64, "Pd": -1.47, "Au": -1.65}, "mean_basin_volumes_Å3": {"Sc": 10.5, "Rh": 24.7, "Pd": 23.4, "Au": 26.0}}, "structure": {"cell": {"a": 4.635, "c": 22.724}, "sites": [["Sc", "6c", 0, 0, 0.1233], ["Sc", "6c", 0, 0, 0.3736], ["Rh", "6c", 0, 0, 0.2509], ["Pd", "3a", 0, 0, 0], ["Au", "3b", 0, 0, 0.5]], "relaxed_in": "r²SCAN", "starting_structure": "a calculated one from the Alexandria database"}, "ground_state": {"method": "r²SCAN", "program": "our DFT code", "energy_above_hull_meV_per_atom": 45, "magnetic_order": "none"}, "run_times": {"this_property": ["Our DFT code, r²SCAN single point with Bader charges (8 atoms, 784 k-points): 22 s on 4 vCPUs (AMD EPYC)."]}}